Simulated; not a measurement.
{"material": "Ir₂P on AlN(10-10)", "family": "contacts to nitride semiconductors", "design": {"semiconductor": "AlN", "face": "(10-10)", "contact": "Ir2P"}, "name": "Ir₂P on AlN(10-10)", "semiconductor": "AlN", "semiconductor_face": "(10-10)", "contact": "Ir2P", "contact_structure": "relaxed from COD 1539075", "contact_space_group": "Fm-3m", "spin": "none, so any magnetic order is left out", "terminating_element": null, "segregated_element": null, "method": "Periodic cells of alternating semiconductor and contact, each with two interfaces and its own orientation of the contact, which takes the strain. The learned potential PET-MAD chose each cell's endings and arrangement. Our DFT code then relaxed all but the semiconductor's middle in r²SCAN (PAW, 480 eV). A barrier joins r²SCAN's Fermi level to the bulk's HSE06 band edges through the electrostatic potential in that middle, with spin–orbit coupling in the valence edge. It and the interface energy are means of the cell's two interfaces. The interface energy is against the bulk semiconductor and the strained contact, whose strain energy is the learned potential's, at the chemical potentials given, which are in the middle of any range that is left free, and against the pure element for any added atoms. That with no reservoir has each cell at the potentials that favour it least, of those that the two crystals allow. A relaxation has settled once its forces are under 0.12 eV/Å and the next step promises under 0.03 eV, or once they are under 0.35 eV/Å and two steps have gained under 0.03 eV.", "check_against_measurements": {"summary": "This method failed its comparison with measurements on such contacts. Against published electron barriers of 13 contacts on GaN and AlN, it was 1.16 eV off (root mean square), though studies of n-type and p-type layers differ by more than that among themselves. Within one study, the difference between two contacts was 1.00 eV off, which is worse than the 0.42 eV of predicting none. AlGaN₂, BN, most compounds and interface energies are unchecked. That comparison came before the search was made to favour stoichiometric faces, and a rerun of most of its cases was still worse than predicting none. The calculated gaps of GaN and AlN are 3.15 and 5.61 eV, against a measured 3.43 (Liu et al., MRS Proceedings) and 6.02 (Physical Review B 82, 075208, 2010). So these values are this method's, and aren't known to be a real contact's.", "properties": {}}, "notes": ["with one cell, the barrier is that of the arrangement found, and another search could give a different one", "every interface is clean and at 0 K; the search lets the outer 3 to 4 Å of each crystal mix, which for a reactive metal can take up most or all of the contact, as that may be only 11 Å thick", "the search is short and can miss the lowest arrangement, and the barriers have no image lowering or band bending", "the k-mesh is shifted to leave out the zone's centre, so states at a band's very edge aren't sampled; a negative barrier means that the Fermi level lies in the band, and its size is rough", "VASP supplied the band edges' small steps from the k-mesh to the true extrema, and the spin–orbit shift", "in choosing the cells, any more or less N than a stoichiometric face has was priced at whichever end of the semiconductor's range of chemical potentials favours it least"], "electron_barrier_eV": 2.14, "hole_barrier_eV": 3.46, "hse06_band_gap_eV": 5.61, "interface_energy_J_per_m2": 1.62, "interface_energy_with_no_reservoir_J_per_m2": 1.99, "values_are": "means over the cells", "cells_without_a_result": 0, "barrier_standard_error_eV": 0.27, "barrier_standard_error_is": "from the 0.27 eV by which such a contact's cells usually scatter", "chemical_potentials_against_the_elements_eV": {"Al": -1.63, "N": -1.63, "Ir": -0.36, "P": -0.71}, "cells": [{"contact_face": "(100)", "contact_strains_percent": [6.7, -5.9], "area_angstrom2": 61.8, "formula": "Al72Ir32N72P20", "electron_barrier_eV": 2.14, "hole_barrier_eV": 3.46, "interface_energy_J_per_m2": 1.62, "k_mesh": [4, 4, 1], "largest_force_eV_per_angstrom": 0.08, "relaxation_settled": true, "thickest_mixed_layer_angstrom": 0.0, "contact_atoms": 52, "contact_atoms_over_3.6_angstrom_from_the_semiconductors": 31, "structure_from_the_learned_potential": {"lattice_angstrom": [[3.106, 4.974, 0.0], [-9.318, 4.974, 0.0], [-4.519, 3.331, 37.083]], "species": ["P", "P", "P", "P", "Ir", "Ir", "Ir", "Ir", "Ir", "Ir", "Ir", "Ir", "P", "P", "P", "P", "Al", "N", "N", "Al", "Al", "N", "Al", "N", "N", "N", "N", "Al", "Al", "N", "Al", "Al", "N", "Al", "N", "Al", "Al", "Al", "N", "N", "N", "N", "N", "N", "Al", "Al", "Al", "Al", "Al", "N", "Al", "N", "Al", "N", "Al", "N", "Al", "N", "Al", "N", "Al", "N", "Al", "N", "Al", "N", "Al", "N", "Al", "N", "Al", "N", "Al", "N", "Al", "N", "Al", "N", "Al", "N", "Al", "N", "Al", "N", "Al", "N", "Al", "N", "Al", "N", "Al", "N", "Al", "N", "Al", "N", "Al", "N", "Al", "N", "Al", "N", "Al", "N", "Al", "N", "Al", "N", "Al", "N", "Al", "N", "Al", "N", "Al", "N", "Al", "N", "Al", "N", "Al", "N", "Al", "N", "Al", "N", "Al", "N", "Al", "Al", "Al", "Al", "N", "N", "N", "N", "N", "N", "Al", "Al", "Al", "Al", "N", "N", "Al", "N", "Al", "Al", "Al", "N", "N", "N", "N", "Al", "N", "Al", "Al", "N", "N", "Al", "P", "P", "P", "P", "Ir", "Ir", "Ir", "Ir", "Ir", "Ir", "Ir", "Ir", "P", "P", "P", "P", "Ir", "Ir", "Ir", "Ir", "Ir", "Ir", "Ir", "Ir", "P", "P", "P", "P", "Ir", "Ir", "Ir", "Ir", "Ir", "Ir", "Ir", "Ir"], "cartesian_positions_angstrom": [[-5.252, 9.235, -16.026], [-0.544, 6.412, -15.762], [-4.535, 5.322, -15.571], [0.046, 2.895, -15.674], [2.136, 3.451, -14.683], [-1.815, 2.224, -14.386], [-0.251, 4.745, -14.16], [-4.388, 3.245, -14.281], [-4.657, 7.432, -14.374], [0.652, 0.957, -14.526], [-2.746, 5.614, -13.635], [-6.301, 5.098, -13.693], [1.868, 5.269, -13.343], [-3.01, 7.815, -12.887], [-2.745, 3.466, -12.816], [-6.359, 7.285, -12.931], [-0.098, 0.043, -11.251], [-6.248, 7.972, -11.323], [-3.031, 3.242, -11.168], [-6.237, 4.999, -11.244], [-3.065, 5.229, -11.175], [-3.081, 8.025, -11.181], [-0.011, 4.854, -11.258], [-0.015, 3.051, -11.124], [-4.691, 5.594, -10.332], [-1.48, 5.634, -10.313], [-7.818, 5.505, -10.364], [-4.568, 2.517, -10.294], [-1.495, 2.479, -10.273], [1.495, 5.562, -10.289], [-4.697, 7.466, -10.302], [1.466, 2.449, -10.313], [-4.645, 3.106, -8.541], [-1.534, 4.982, -8.506], [-4.667, 8.056, -8.553], [-4.659, 4.994, -8.502], [-7.784, 4.978, -8.512], [1.534, 4.959, -8.499], [-1.566, 3.089, -8.503], [1.571, 3.054, -8.533], [-3.101, 5.585, -7.645], [-6.22, 5.564, -7.641], [-0.002, 5.571, -7.61], [-0.01, 0.59, -7.634], [-3.099, 7.478, -7.628], [-0.003, 2.491, -7.614], [-3.102, 2.495, -7.6], [-6.214, 7.461, -7.611], [-3.104, 4.992, -5.823], [-3.11, 3.094, -5.832], [-0.0, 4.982, -5.811], [0.002, 3.084, -5.837], [-6.213, 4.986, -5.819], [-3.107, 8.062, -5.848], [-0.001, 0.013, -5.819], [-6.208, 8.06, -5.839], [-4.659, 2.501, -4.931], [-1.553, 5.576, -4.931], [-1.553, 2.501, -4.931], [1.553, 5.576, -4.931], [-4.659, 7.475, -4.931], [-4.659, 5.576, -4.931], [1.553, 2.501, -4.931], [-7.765, 5.576, -4.931], [-1.553, 4.988, -3.138], [-1.553, 3.089, -3.138], [1.553, 4.988, -3.138], [1.553, 3.089, -3.138], [-4.659, 4.988, -3.138], [-4.659, 3.089, -3.138], [-7.765, 4.988, -3.138], [-4.659, 8.062, -3.138], [-3.106, 2.501, -2.242], [0.0, 5.576, -2.242], [0.0, 2.501, -2.242], [0.0, 0.602, -2.242], [-3.106, 7.475, -2.242], [-3.106, 5.576, -2.242], [-6.212, 7.475, -2.242], [-6.212, 5.576, -2.242], [0.0, 4.988, -0.448], [0.0, 3.089, -0.448], [0.0, 0.014, -0.448], [-6.212, 8.062, -0.448], [-3.106, 4.988, -0.448], [-3.106, 3.089, -0.448], [-6.212, 4.988, -0.448], [-3.106, 8.062, -0.448], [-1.553, 2.501, 0.448], [1.553, 5.576, 0.448], [1.553, 2.501, 0.448], [-7.765, 5.576, 0.448], [-4.659, 2.501, 0.448], [-1.553, 5.576, 0.448], [-4.659, 7.475, 0.448], [-4.659, 5.576, 0.448], [1.553, 4.988, 2.242], [1.553, 3.089, 2.242], [-7.765, 4.988, 2.242], [-4.659, 8.062, 2.242], [-1.553, 4.988, 2.242], [-1.553, 3.089, 2.242], [-4.659, 4.988, 2.242], [-4.659, 3.089, 2.242], [0.0, 2.501, 3.138], [0.0, 0.602, 3.138], [-6.212, 7.475, 3.138], [-6.212, 5.576, 3.138], [-3.106, 2.501, 3.138], [0.0, 5.576, 3.138], [-3.106, 7.475, 3.138], [-3.106, 5.576, 3.138], [0.0, 0.014, 4.931], [-6.212, 8.062, 4.931], [-6.212, 4.988, 4.931], [-3.106, 8.062, 4.931], [0.0, 4.988, 4.931], [0.0, 3.089, 4.931], [-3.106, 4.988, 4.931], [-3.106, 3.089, 4.931], [1.553, 2.501, 5.82], [-7.768, 5.579, 5.831], [-4.659, 7.475, 5.812], [-4.654, 5.575, 5.828], [-1.551, 2.505, 5.827], [1.547, 5.579, 5.841], [-4.659, 2.497, 5.819], [-1.551, 5.572, 5.85], [-4.659, 4.972, 7.594], [1.554, 4.984, 7.616], [-7.777, 4.992, 7.608], [-1.543, 4.989, 7.633], [-4.657, 8.066, 7.609], [1.556, 3.086, 7.631], [-4.658, 3.074, 7.636], [-1.544, 3.096, 7.652], [-6.196, 5.562, 8.485], [-0.027, 0.609, 8.528], [-6.193, 7.462, 8.495], [-3.125, 7.464, 8.497], [-3.102, 2.501, 8.51], [0.016, 2.499, 8.522], [-3.115, 5.565, 8.535], [0.012, 5.582, 8.575], [-6.305, 4.948, 10.239], [-6.172, 8.063, 10.286], [-3.158, 4.973, 10.282], [-6.164, 9.948, 10.311], [0.078, 4.998, 10.342], [-3.143, 8.008, 10.315], [0.071, 3.135, 10.36], [-3.127, 3.093, 10.342], [-7.766, 5.546, 11.092], [-7.688, 7.347, 11.147], [-1.558, 5.532, 11.188], [-1.522, 2.699, 11.231], [-1.596, 7.48, 11.21], [1.602, 5.692, 11.299], [-4.731, 5.514, 11.241], [-4.671, 7.593, 11.378], [-4.981, 4.764, 12.754], [-1.354, 0.951, 12.996], [-1.615, 5.352, 12.894], [-6.628, 7.683, 13.312], [-1.921, 7.605, 13.645], [-1.456, 3.151, 13.701], [-4.5, 8.225, 14.108], [-3.379, 4.968, 14.261], [0.005, 5.765, 14.4], [0.813, 2.089, 14.516], [2.44, 4.559, 14.626], [-6.035, 5.782, 14.425], [-7.915, 5.122, 15.672], [-3.232, 2.872, 15.535], [0.538, 3.814, 16.001], [-4.169, 6.647, 15.78], [2.35, 4.251, 17.431], [-5.986, 5.992, 17.182], [-2.064, 7.188, 16.698], [-1.46, 3.179, 17.077], [-4.424, 8.45, 17.186], [-3.621, 4.707, 17.01], [0.077, 5.718, 17.19], [0.766, 1.75, 17.302], [-1.181, 1.281, 18.614], [-6.802, 7.417, 18.847], [-5.486, 3.993, 18.223], [-1.794, 5.114, 18.481], [0.657, 1.758, 20.065], [-4.768, 7.915, 19.909], [-3.758, 4.662, 19.767], [0.029, 5.671, 19.92], [-6.32, 5.403, 19.924], [-2.235, 7.138, 19.599], [-1.53, 3.238, 20.008], [2.215, 4.256, 20.316]]}, "structure_relaxed_in_r2scan": {"lattice_angstrom": [[3.106, 4.974, 0.0], [-9.318, 4.974, 0.0], [-4.482, 3.046, 37.031]], "species": ["P", "P", "P", "P", "Ir", "Ir", "Ir", "Ir", "Ir", "Ir", "Ir", "Ir", "P", "P", "P", "P", "Al", "N", "N", "Al", "Al", "N", "Al", "N", "N", "N", "N", "Al", "Al", "N", "Al", "Al", "N", "Al", "N", "Al", "Al", "Al", "N", "N", "N", "N", "N", "N", "Al", "Al", "Al", "Al", "Al", "N", "Al", "N", "Al", "N", "Al", "N", "Al", "N", "Al", "N", "Al", "N", "Al", "N", "Al", "N", "Al", "N", "Al", "N", "Al", "N", "Al", "N", "Al", "N", "Al", "N", "Al", "N", "Al", "N", "Al", "N", "Al", "N", "Al", "N", "Al", "N", "Al", "N", "Al", "N", "Al", "N", "Al", "N", "Al", "N", "Al", "N", "Al", "N", "Al", "N", "Al", "N", "Al", "N", "Al", "N", "Al", "N", "Al", "N", "Al", "N", "Al", "N", "Al", "N", "Al", "N", "Al", "N", "Al", "N", "Al", "Al", "Al", "Al", "N", "N", "N", "N", "N", "N", "Al", "Al", "Al", "Al", "N", "N", "Al", "N", "Al", "Al", "Al", "N", "N", "N", "N", "Al", "N", "Al", "Al", "N", "N", "Al", "P", "P", "P", "P", "Ir", "Ir", "Ir", "Ir", "Ir", "Ir", "Ir", "Ir", "P", "P", "P", "P", "Ir", "Ir", "Ir", "Ir", "Ir", "Ir", "Ir", "Ir", "P", "P", "P", "P", "Ir", "Ir", "Ir", "Ir", "Ir", "Ir", "Ir", "Ir"], "cartesian_positions_angstrom": [[-5.389, 9.409, -16.132], [-0.482, 6.529, -15.732], [-4.553, 5.289, -15.505], [0.068, 3.049, -15.668], [2.217, 3.542, -14.718], [-1.747, 2.31, -14.374], [-0.156, 4.836, -14.081], [-4.379, 3.235, -14.229], [-4.612, 7.356, -14.361], [0.772, 1.109, -14.586], [-2.688, 5.625, -13.575], [-6.286, 5.102, -13.656], [2.019, 5.371, -13.385], [-3.011, 7.832, -12.866], [-2.715, 3.478, -12.802], [-6.376, 7.31, -12.98], [-0.1, 0.053, -11.257], [-6.253, 7.99, -11.336], [-3.03, 3.253, -11.142], [-6.24, 5.002, -11.235], [-3.062, 5.229, -11.157], [-3.083, 8.036, -11.146], [-0.027, 4.864, -11.315], [-0.016, 3.067, -11.084], [-4.695, 5.608, -10.314], [-1.478, 5.646, -10.286], [-7.819, 5.518, -10.347], [-4.567, 2.522, -10.295], [-1.498, 2.478, -10.281], [1.487, 5.566, -10.306], [-4.708, 7.476, -10.318], [1.473, 2.464, -10.331], [-4.646, 3.112, -8.523], [-1.531, 4.982, -8.518], [-4.669, 8.061, -8.543], [-4.659, 5.001, -8.512], [-7.787, 4.986, -8.526], [1.527, 4.966, -8.529], [-1.569, 3.088, -8.486], [1.576, 3.061, -8.524], [-3.101, 5.588, -7.635], [-6.222, 5.568, -7.632], [-0.0, 5.569, -7.602], [-0.015, 0.594, -7.632], [-3.101, 7.482, -7.636], [-0.001, 2.495, -7.626], [-3.103, 2.495, -7.603], [-6.214, 7.467, -7.616], [-3.104, 4.993, -5.832], [-3.11, 3.095, -5.82], [0.0, 4.981, -5.82], [0.003, 3.083, -5.829], [-6.214, 4.987, -5.828], [-3.107, 8.062, -5.84], [-0.003, 0.016, -5.832], [-6.208, 8.061, -5.829], [-4.659, 2.501, -4.931], [-1.553, 5.576, -4.931], [-1.553, 2.501, -4.931], [1.553, 5.576, -4.931], [-4.659, 7.475, -4.931], [-4.659, 5.576, -4.931], [1.553, 2.501, -4.931], [-7.765, 5.576, -4.931], [-1.553, 4.988, -3.138], [-1.553, 3.089, -3.138], [1.553, 4.988, -3.138], [1.553, 3.089, -3.138], [-4.659, 4.988, -3.138], [-4.659, 3.089, -3.138], [-7.765, 4.988, -3.138], [-4.659, 8.062, -3.138], [-3.106, 2.501, -2.242], [0.0, 5.576, -2.242], [0.0, 2.501, -2.242], [0.0, 0.602, -2.242], [-3.106, 7.475, -2.242], [-3.106, 5.576, -2.242], [-6.212, 7.475, -2.242], [-6.212, 5.576, -2.242], [0.0, 4.988, -0.448], [0.0, 3.089, -0.448], [0.0, 0.014, -0.448], [-6.212, 8.062, -0.448], [-3.106, 4.988, -0.448], [-3.106, 3.089, -0.448], [-6.212, 4.988, -0.448], [-3.106, 8.062, -0.448], [-1.553, 2.501, 0.448], [1.553, 5.576, 0.448], [1.553, 2.501, 0.448], [-7.765, 5.576, 0.448], [-4.659, 2.501, 0.448], [-1.553, 5.576, 0.448], [-4.659, 7.475, 0.448], [-4.659, 5.576, 0.448], [1.553, 4.988, 2.242], [1.553, 3.089, 2.242], [-7.765, 4.988, 2.242], [-4.659, 8.062, 2.242], [-1.553, 4.988, 2.242], [-1.553, 3.089, 2.242], [-4.659, 4.988, 2.242], [-4.659, 3.089, 2.242], [0.0, 2.501, 3.138], [0.0, 0.602, 3.138], [-6.212, 7.475, 3.138], [-6.212, 5.576, 3.138], [-3.106, 2.501, 3.138], [0.0, 5.576, 3.138], [-3.106, 7.475, 3.138], [-3.106, 5.576, 3.138], [0.0, 0.014, 4.931], [-6.212, 8.062, 4.931], [-6.212, 4.988, 4.931], [-3.106, 8.062, 4.931], [0.0, 4.988, 4.931], [0.0, 3.089, 4.931], [-3.106, 4.988, 4.931], [-3.106, 3.089, 4.931], [1.554, 2.503, 5.831], [-7.768, 5.581, 5.822], [-4.66, 7.478, 5.822], [-4.653, 5.578, 5.816], [-1.55, 2.508, 5.838], [1.547, 5.58, 5.831], [-4.659, 2.5, 5.827], [-1.55, 5.574, 5.842], [-4.658, 4.982, 7.597], [1.551, 4.992, 7.623], [-7.779, 5.004, 7.618], [-1.542, 5.0, 7.642], [-4.66, 8.077, 7.604], [1.557, 3.094, 7.628], [-4.657, 3.082, 7.626], [-1.542, 3.106, 7.645], [-6.192, 5.58, 8.467], [-0.031, 0.618, 8.516], [-6.192, 7.482, 8.523], [-3.128, 7.48, 8.506], [-3.101, 2.517, 8.524], [0.018, 2.51, 8.544], [-3.115, 5.58, 8.522], [0.013, 5.596, 8.564], [-6.3, 4.977, 10.238], [-6.172, 8.086, 10.3], [-3.156, 5.0, 10.293], [-6.172, 9.967, 10.328], [0.08, 5.017, 10.356], [-3.142, 8.04, 10.293], [0.07, 3.154, 10.349], [-3.124, 3.124, 10.327], [-7.765, 5.579, 11.05], [-7.683, 7.37, 11.171], [-1.553, 5.577, 11.161], [-1.522, 2.7, 11.231], [-1.598, 7.513, 11.203], [1.604, 5.712, 11.295], [-4.734, 5.55, 11.217], [-4.66, 7.633, 11.404], [-5.003, 4.805, 12.744], [-1.33, 0.964, 13.028], [-1.6, 5.396, 12.881], [-6.742, 7.642, 13.369], [-1.963, 7.66, 13.622], [-1.499, 3.191, 13.648], [-4.558, 8.197, 14.048], [-3.38, 5.076, 14.202], [-0.018, 5.874, 14.383], [0.696, 2.042, 14.564], [2.378, 4.541, 14.65], [-6.112, 5.731, 14.423], [-7.989, 5.052, 15.699], [-3.229, 2.971, 15.461], [0.652, 3.744, 16.103], [-4.274, 6.614, 15.77], [2.382, 4.226, 17.541], [-5.964, 5.94, 17.21], [-2.047, 7.151, 16.485], [-1.457, 3.091, 16.947], [-4.386, 8.394, 17.174], [-3.564, 4.724, 16.965], [0.032, 5.636, 17.158], [0.798, 1.694, 17.309], [-1.205, 1.305, 18.543], [-6.83, 7.34, 18.898], [-5.419, 3.884, 18.123], [-1.739, 4.91, 18.49], [0.623, 1.565, 20.046], [-4.782, 7.769, 19.895], [-3.761, 4.558, 19.698], [0.102, 5.594, 19.884], [-6.337, 5.241, 19.862], [-2.253, 6.981, 19.432], [-1.521, 3.148, 20.077], [2.207, 4.106, 20.488]]}}], "notes_on_the_results": {"notes": ["the search could add or remove atoms at the chemical potentials given, as if from a reservoir, and the interface energy includes what that gained; had the two crystals been their only source, with pure elements left over, the same cells would give 1.99 J/m², or less if those elements reacted in turn"]}, "run_times": ["structure search with the learned potential PET-MAD (196 atoms): 971 s on 16 vCPUs (AMD EPYC).", "r²SCAN relaxation in our DFT code (196 atoms): 381 s on 16 vCPUs (Intel Xeon).", "r²SCAN single point in our DFT code (196 atoms): 1,304 s on 16 vCPUs (Intel Xeon)."]}